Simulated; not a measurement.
{"material": "amorphous SiO₂/largely crystalline HfO₂ with an oxide layer of 50% Po and 50% Y, at 3.6×10¹⁴ cations/cm²", "family": "thinner and thicker dipole layers between amorphous silica and largely crystalline hafnia", "design": {"dopant": "Y", "codopant": "Po", "share": 50, "cations": 4}, "added_cations_1e14_per_cm2": {"Po": 1.81, "Y": 1.81}, "method": "Learned potentials made this structure. NEP89 quenched the two films, and PET-MAD relaxed them, and then, with every mass set to 25 u, melted the middle of the stack at 5000 K, held it at 3200 K for 4.5 ps, cooled it to 1400 K in 9 ps and then to 100 K, and relaxed it. r²SCAN at 500 eV (PAW, Γ point, dipole correction) then relaxed it for up to 12 steps, towards 0.12 eV/Å. Atoms tagged 0 stayed where the potentials put them, and those tagged 2 moved as one body. The undoped stacks' and crystalline oxides' values were calculated beforehand in the DFT code, with the same PAW files. A threshold shift is the vacuum step of a blank, which is the same stack with a layer of HfO₂, less this stack's. The blank's layer has as many cations as this one. What HSE06 adds to the blank is taken from a blank with eight. No cell was tested for whether bonds still join the silica to the hafnia.", "check_against_measurements": "At this dose the method failed its check. With La, Al and Y, mean shifts from the blank were 0.165 V off, where predicting no shift gives 0.166, though the three came out in the measured order. From the stack with no layer, which wasn't the check's zero, they were 0.05 V off. The measured values were interpolated or scaled from other doses, and the other elements and quantities are unchecked at this one. No measured shift was compared for Po. Measured with Y alone, in other stacks: −0.14 V for 0.1 nm of its oxide, and −0.22 V for 0.7 nm (Zheng et al., IEEE Transactions on Electron Devices, 2022).", "limits": "There is no silicon channel, gate metal or fixed charge, and the layer was put at the interface by hand. The potentials have no explicit long-range electrostatics. PET-MAD's energies favour large dipoles more than r²SCAN's do, so it probably exaggerates differences between layers. The slab's free faces can set its gap. The melt's height is fixed by an assumed volume for each oxide, which the added thickness mostly repeats.", "note": "This is one small glass. Its step scatters from glass to glass by 0.6 to 1.2 V, depending on the layer, so only the mean of many is a prediction. A state's shares are as the DFT code divides it among the atoms, and another division would give other shares.", "zero_of_the_shifts": "The blank only adds HfO₂ to HfO₂, which should shift nothing, yet its vacuum step lies 0.21 ± 0.05 V from that of the stack with no layer, for an unknown cause. So the zero of these shifts is unsure by about that much, and those from the blank were mostly more negative than the measured ones.", "threshold_shift_of_all_cells_V": {"mean": -0.517, "standard_error": 0.073, "cells": 127, "mean_from_the_stack_with_no_layer": -0.297}, "r2SCAN": {"vacuum_step_hafnia_less_silica_eV": -1.424, "slab_gap_eV": 3.883, "highest_filled_state_shares": {"O": 0.95, "Si": 0.0, "Hf": 0.02, "Y": 0.02, "Po": 0.0}, "lowest_empty_state_shares": {"O": 0.46, "Si": 0.0, "Hf": 0.09, "Y": 0.0, "Po": 0.45}, "threshold_shift_V": 0.305, "largest_force_left_eV_per_angstrom": 0.083, "dopants": {"Po": {"effective_coordination_number": 2.95, "oxygen_bond_angstrom": 1.992, "share_of_its_oxygens_on_Si": 0.0, "share_of_its_oxygens_on_Hf": 1.0}, "Y": {"effective_coordination_number": 4.4, "oxygen_bond_angstrom": 2.213, "share_of_its_oxygens_on_Si": 0.33, "share_of_its_oxygens_on_Hf": 0.78}}, "Si_O_Si_bridges": 44, "oxygens_on_one_Si": 8, "O_O_bonds": 0}, "HSE06_on_that_structure": {"vacuum_step_hafnia_less_silica_eV": -1.546, "slab_gap_eV": 4.891}, "structure_from_the_learned_potentials": {"cell_angstrom": [10.5, 10.5, 28.0], "elements": "O O O O Si O O Si O O O Si O O Si O O Si O O O O O O O O O O Si O Si O Si O O Si O Si O O O O Si O Si O O Si O O Si Si Si O O Si O O O O O Si Si O Si Si O Si Si Si O O O O O O O O O O O Hf Hf O Hf Hf O O O O O O O O O O O O O Hf O Hf O Hf O O O Hf O O O O Hf O O O O O Hf O Hf O Hf Hf Hf Hf Hf Hf Hf Hf O O O Hf Hf O O Hf O O O Hf O Hf Y Y O Po O O O O O O Po", "tags": "10111101010011110011001101001001100010001001010101010111000000010100100111211111222121211122212122222212121112221111221211211111212212222222111211111111111", "positions_angstrom": [[1.381, 1.891, 9.932], [8.316, 8.392, 5.408], [5.01, 4.476, 12.175], [1.97, 0.227, 11.82], [2.541, 1.592, 11.064], [8.462, 4.822, 12.138], [6.318, 6.711, 5.229], [2.478, 2.489, 16.542], [1.421, 1.264, 5.483], [7.77, 10.111, 12.2], [6.534, 1.057, 5.908], [5.37, 5.598, 5.921], [4.461, 9.351, 10.287], [4.336, 5.151, 9.596], [8.62, 8.969, 11.461], [10.44, 3.157, 12.083], [9.181, 1.003, 5.549], [1.27, 0.757, 8.78], [5.697, 1.153, 12.767], [7.936, 2.22, 11.706], [0.269, 9.429, 5.684], [5.67, 9.144, 5.716], [8.282, 7.501, 12.099], [3.256, 7.453, 9.016], [2.613, 5.385, 7.524], [6.613, 5.964, 10.645], [7.86, 4.992, 8.085], [8.038, 2.604, 7.266], [5.076, 5.54, 11.017], [3.978, 0.631, 5.684], [2.709, 4.539, 6.14], [9.17, 6.201, 10.009], [3.589, 8.017, 10.495], [3.137, 3.019, 6.437], [5.168, 0.045, 7.981], [8.206, 8.943, 8.308], [1.141, 9.818, 9.499], [0.126, 0.5, 6.067], [1.202, 4.577, 5.548], [2.591, 0.856, 7.853], [2.721, 2.644, 12.267], [9.595, 8.329, 7.73], [6.825, 8.054, 5.991], [4.367, 6.972, 11.437], [2.78, 1.459, 6.352], [3.887, 1.332, 10.194], [8.992, 4.563, 5.746], [8.088, 6.142, 11.231], [10.44, 6.802, 5.755], [6.386, 0.682, 10.223], [10.389, 5.257, 6.228], [1.175, 9.504, 11.079], [3.793, 6.082, 8.365], [10.211, 9.235, 11.657], [9.225, 3.623, 9.853], [6.908, 0.95, 11.757], [3.939, 5.173, 5.252], [8.042, 10.459, 7.743], [7.034, 8.044, 7.62], [0.086, 0.824, 7.679], [4.993, 6.322, 7.322], [9.786, 8.22, 6.114], [7.77, 4.099, 6.736], [8.205, 8.926, 9.901], [9.235, 4.966, 8.955], [4.962, 0.243, 9.602], [6.305, 4.276, 6.077], [5.329, 0.082, 6.358], [9.013, 3.383, 11.451], [7.97, 1.132, 6.631], [10.423, 5.112, 7.863], [2.171, 8.244, 11.293], [2.376, 8.609, 17.624], [6.334, 1.007, 16.998], [5.767, 7.083, 22.716], [7.202, 6.83, 18.508], [4.627, 3.684, 19.181], [8.951, 3.705, 15.266], [4.768, 10.499, 19.037], [1.679, 1.017, 16.532], [8.53, 1.831, 20.954], [1.81, 8.828, 22.343], [4.396, 0.08, 21.244], [1.932, 0.267, 18.864], [9.644, 3.581, 21.243], [5.937, 5.159, 18.538], [5.808, 5.326, 20.76], [9.998, 3.565, 19.145], [2.135, 5.938, 17.991], [3.837, 1.946, 17.313], [8.209, 7.077, 22.769], [2.957, 0.079, 22.767], [3.281, 5.33, 20.955], [9.622, 1.63, 17.049], [0.516, 7.081, 22.715], [0.706, 5.0, 14.237], [5.767, 3.579, 22.718], [0.559, 8.827, 20.758], [2.958, 3.579, 22.771], [1.809, 5.329, 22.343], [8.208, 0.078, 22.767], [7.062, 8.828, 22.344], [2.811, 3.047, 15.06], [1.81, 1.827, 22.343], [10.165, 9.101, 17.002], [0.558, 5.33, 20.757], [10.099, 7.153, 19.023], [0.735, 9.089, 18.718], [4.914, 8.709, 17.066], [3.28, 1.83, 20.954], [8.532, 8.828, 20.954], [8.529, 5.33, 20.953], [8.701, 7.701, 17.306], [0.976, 9.359, 14.652], [6.308, 3.008, 15.022], [6.932, 3.403, 17.963], [8.208, 3.581, 22.77], [5.808, 1.821, 20.761], [3.583, 6.927, 17.116], [0.557, 1.82, 20.759], [1.193, 3.147, 13.589], [7.507, 9.292, 17.732], [7.06, 1.827, 22.345], [5.993, 8.552, 18.74], [3.4, 10.32, 17.404], [0.416, 5.27, 18.451], [0.403, 1.78, 18.56], [7.684, 2.351, 16.168], [4.395, 3.58, 21.247], [5.512, 1.977, 18.549], [2.958, 7.079, 22.768], [5.808, 8.827, 20.76], [1.52, 3.344, 17.548], [9.646, 0.08, 21.242], [7.06, 5.329, 22.345], [3.28, 8.829, 20.954], [0.517, 3.581, 22.713], [4.396, 7.081, 21.244], [5.768, 0.08, 22.716], [0.516, 0.079, 22.715], [9.895, 0.069, 19.207], [10.26, 0.299, 15.598], [4.976, 5.529, 16.914], [9.646, 7.08, 21.242], [6.649, 9.687, 15.691], [4.784, 2.917, 13.613], [3.888, 10.258, 15.323], [9.344, 5.538, 14.737], [9.784, 5.888, 16.781], [4.618, 7.009, 19.1], [0.349, 1.613, 14.287], [8.278, 0.52, 15.167], [7.884, 7.786, 15.546], [3.145, 7.322, 15.182], [2.839, 8.987, 14.099]]}, "structure_after_r2SCAN": {"cell_angstrom": [10.5, 10.5, 28.0], "elements": "O O O O Si O O Si O O O Si O O Si O O Si O O O O O O O O O O Si O Si O Si O O Si O Si O O O O Si O Si O O Si O O Si Si Si O O Si O O O O O Si Si O Si Si O Si Si Si O O O O O O O O O O O Hf Hf O Hf Hf O O O O O O O O O O O O O Hf O Hf O Hf O O O Hf O O O O Hf O O O O O Hf O Hf O Hf Hf Hf Hf Hf Hf Hf Hf O O O Hf Hf O O Hf O O O Hf O Hf Y Y O Po O O O O O O Po", "tags": "10111101010011110011001101001001100010001001010101010111000000010100100111211111222121211122212122222212121112221111221211211111212212222222111211111111111", "positions_angstrom": [[1.407, 1.913, 9.913], [8.316, 8.392, 5.408], [5.124, 4.548, 12.16], [2.068, 0.282, 11.789], [2.605, 1.649, 11.016], [8.444, 4.829, 12.104], [6.318, 6.711, 5.229], [2.848, 2.558, 16.446], [1.421, 1.264, 5.483], [7.766, 10.088, 12.213], [6.534, 1.057, 5.908], [5.37, 5.598, 5.921], [4.445, 9.384, 10.283], [4.36, 5.176, 9.602], [8.669, 8.985, 11.465], [10.472, 3.244, 12.156], [9.181, 1.003, 5.549], [1.27, 0.757, 8.78], [5.767, 1.194, 12.76], [8.026, 2.186, 11.677], [0.269, 9.429, 5.684], [5.67, 9.144, 5.716], [8.376, 7.508, 12.099], [3.251, 7.458, 9.011], [2.613, 5.385, 7.524], [6.636, 6.086, 10.624], [7.86, 4.992, 8.085], [8.038, 2.604, 7.266], [5.118, 5.607, 10.998], [3.978, 0.631, 5.684], [2.709, 4.539, 6.14], [9.189, 6.212, 9.991], [3.581, 8.042, 10.48], [3.137, 3.019, 6.437], [5.168, 0.045, 7.981], [8.206, 8.943, 8.308], [1.136, 9.837, 9.526], [0.126, 0.5, 6.067], [1.202, 4.577, 5.548], [2.591, 0.856, 7.853], [2.822, 2.751, 12.162], [9.595, 8.329, 7.73], [6.825, 8.054, 5.991], [4.372, 7.013, 11.43], [2.78, 1.459, 6.352], [3.942, 1.386, 10.139], [8.992, 4.563, 5.746], [8.117, 6.165, 11.216], [10.44, 6.802, 5.755], [6.421, 0.663, 10.218], [10.389, 5.257, 6.228], [1.215, 9.564, 11.115], [3.793, 6.082, 8.365], [10.24, 9.328, 11.699], [9.272, 3.633, 9.863], [6.96, 0.954, 11.739], [3.939, 5.173, 5.252], [8.042, 10.459, 7.743], [7.034, 8.044, 7.62], [0.086, 0.824, 7.679], [4.993, 6.322, 7.322], [9.786, 8.22, 6.114], [7.77, 4.099, 6.736], [8.251, 8.941, 9.906], [9.235, 4.966, 8.955], [4.986, 0.258, 9.593], [6.305, 4.276, 6.077], [5.329, 0.082, 6.358], [9.058, 3.405, 11.464], [7.97, 1.132, 6.631], [10.423, 5.112, 7.863], [2.183, 8.278, 11.309], [2.836, 8.678, 17.555], [6.706, 1.083, 16.825], [6.231, 7.151, 22.618], [7.635, 6.905, 18.4], [5.08, 3.756, 19.07], [9.494, 3.692, 15.137], [5.217, 10.577, 18.921], [2.075, 1.081, 16.434], [8.994, 1.9, 20.856], [2.274, 8.897, 22.244], [4.86, 0.148, 21.145], [2.36, 0.347, 18.751], [10.107, 3.65, 21.145], [6.372, 5.238, 18.425], [6.272, 5.394, 20.662], [10.409, 3.631, 19.046], [2.55, 5.996, 17.86], [4.24, 2.043, 17.178], [8.673, 7.146, 22.67], [3.421, 0.147, 22.669], [3.744, 5.398, 20.857], [10.02, 1.674, 16.945], [0.98, 7.15, 22.616], [1.012, 5.209, 14.087], [6.231, 3.647, 22.62], [1.023, 8.896, 20.659], [3.421, 3.647, 22.672], [2.273, 5.397, 22.244], [8.672, 0.147, 22.668], [7.526, 8.896, 22.246], [3.095, 3.163, 14.967], [2.274, 1.895, 22.244], [10.616, 9.164, 16.919], [1.022, 5.398, 20.658], [10.54, 7.226, 18.922], [1.185, 9.153, 18.626], [5.353, 8.776, 16.95], [3.744, 1.899, 20.856], [8.996, 8.897, 20.855], [8.993, 5.398, 20.854], [9.13, 7.792, 17.224], [1.38, 9.369, 14.538], [6.764, 3.14, 14.84], [7.349, 3.475, 17.8], [8.672, 3.649, 22.672], [6.272, 1.889, 20.662], [4.01, 6.995, 17.008], [1.021, 1.889, 20.66], [1.389, 3.261, 13.519], [7.932, 9.381, 17.645], [7.524, 1.896, 22.246], [6.418, 8.632, 18.634], [3.824, 10.398, 17.296], [0.839, 5.33, 18.354], [0.794, 1.843, 18.46], [8.097, 2.407, 16.01], [4.858, 3.649, 21.148], [5.938, 2.058, 18.411], [3.421, 7.147, 22.67], [6.272, 8.895, 20.662], [1.914, 3.416, 17.466], [10.11, 0.148, 21.143], [7.524, 5.397, 22.246], [3.744, 8.898, 20.855], [0.981, 3.649, 22.614], [4.859, 7.149, 21.146], [6.231, 0.149, 22.618], [0.98, 0.148, 22.616], [10.33, 0.126, 19.108], [10.665, 0.327, 15.5], [5.432, 5.62, 16.793], [10.11, 7.148, 21.143], [7.052, 9.736, 15.567], [5.056, 3.029, 13.637], [4.24, 10.303, 15.218], [9.67, 5.584, 14.68], [10.15, 5.938, 16.686], [5.058, 7.07, 18.99], [0.762, 1.616, 14.187], [8.686, 0.575, 15.048], [8.325, 7.88, 15.459], [3.558, 7.393, 15.085], [3.234, 9.034, 14.002]]}, "run_times": ["melt and quench of 2 cells with the learned potential PET-MAD, 64 runs (155 atoms): 2,011 to 4,575 s each on 4 vCPUs (AMD EPYC, Intel Xeon).", "r²SCAN relaxation, 128 runs (155 atoms): 317 to 1,698 s each on 16 vCPUs (AMD EPYC, Intel Xeon).", "HSE06 single point, 4 runs (155 atoms): 602 to 861 s each on 16 vCPUs (AMD EPYC)."]}